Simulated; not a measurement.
{"formula": "C15H15Br2Cu2N3O3", "space_group": "P-1", "property": "effective masses", "method": {"name": "r²SCAN+rVV10 without spin–orbit coupling or phonons, as the bare bands' conductivity masses, averaged over each edge's carriers at 300 K", "program": "The DFT code and BoltzTraP2 26.3.1"}, "notes": ["A carrier's mass is the harmonic mean over directions.", "The distance to the next band is the least at one k-point, among the states within 0.1 eV of the edge.", "A density-of-states mass gives the effective density of states at 300 K, and can lie under the conductivity mass where a band isn't parabolic.", "Values are capped at 50 mₑ. A heavier mass is only rough, and the interpolation's noise can make it far too light.", "Coordinates of k are in the reciprocal axes of the conventional cell.", "The remaining notes are on the crystal's structure and ground state.", "r²SCAN binds monovalent Cu in halides too weakly against divalent Cu and the metal, by 0.3 to 0.5 eV for each Cu atom in our tests against measurement. So it makes the real CuCl, CuBr and CuI unstable, and halides with less Cu too stable.", "r²SCAN+rVV10 puts Cu's and Ag's filled d levels too high, so such a compound's gap is typically 0.6 to 1.1 eV too narrow, and can close."], "caution": "Some of these results are doubtful; see the notes after them.", "structure": {"cell": {"a": 6.852, "b": 11.087, "c": 11.177, "alpha": 86.79, "beta": 78.51, "gamma": 78.49}, "sites": [["N", "2i", 0.1152, 0.4148, 0.234], ["N", "2i", 0.306, 0.8633, 0.863], ["N", "2i", 0.3907, 0.7865, 0.1754], ["H", "2i", 0.0182, 0.3443, 0.6007], ["H", "2i", 0.1328, 0.4388, 0.415], ["H", "2i", 0.0767, 0.9551, 0.6506], ["H", "2i", 0.0976, 0.8512, 0.2736], ["H", "2i", 0.115, 0.7158, 0.0282], ["H", "2i", 0.1011, 0.5937, 0.6036], ["H", "2i", 0.1435, 0.0392, 0.8307], ["H", "2i", 0.1938, 0.7745, 0.4652], ["H", "2i", 0.2272, 0.3816, 0.6517], ["H", "2i", 0.269, 0.9508, 0.2774], ["H", "2i", 0.3331, 0.3246, 0.015], ["H", "2i", 0.3422, 0.9335, 0.5872], ["H", "2i", 0.4062, 0.0141, 0.765], ["H", "2i", 0.4364, 0.8186, 0.4225], ["H", "2i", 0.47, 0.553, 0.6969], ["Cu", "2i", 0.2026, 0.2389, 0.225], ["Cu", "2i", 0.3954, 0.8577, 0.0158], ["C", "2i", -0.0175, 0.5419, 0.642], ["C", "2i", 0.0629, 0.4045, 0.6595], ["C", "2i", 0.1182, 0.5112, 0.164], ["C", "2i", 0.2008, 0.6347, 0.9794], ["C", "2i", 0.2136, 0.5187, 0.0359], ["C", "2i", 0.2292, 0.9221, 0.668], ["C", "2i", 0.2538, 0.8548, 0.2798], ["C", "2i", 0.2712, 0.9726, 0.7833], ["C", "2i", 0.2847, 0.7707, 0.8059], ["C", "2i", 0.295, 0.6462, 0.8582], ["C", "2i", 0.3181, 0.7838, 0.3899], ["C", "2i", 0.3219, 0.4148, 0.9709], ["C", "2i", 0.3972, 0.5429, 0.7913], ["C", "2i", 0.4139, 0.4266, 0.8489], ["C", "2i", 0.4626, 0.6798, 0.2184], ["O", "2i", 0.0294, 0.6205, 0.2154], ["O", "2i", 0.246, 0.7894, 0.6937], ["O", "2i", 0.41, 0.6619, 0.3402], ["Br", "2i", 0.242, 0.1551, 0.4233], ["Br", "2i", 0.2311, 0.101, 0.0662]], "relaxed_in": "r²SCAN+rVV10", "starting_structure": "a measured one from the Crystallography Open Database"}, "values": {"electron_mass_mₑ": 11, "electron_masses_by_direction_mₑ": {"at 25° from the normal to the bc plane": 5.3, "at 5° from [110]": 12, "at 2° from the normal to the ab plane": "over 50"}, "electron_density_of_states_mass_mₑ": 9.2, "effective_density_of_conduction_states_at_300_K_per_cm3": 7e+20, "conduction_bottom_at": "near k = (−0.29, 0.02, 0.36)", "distance_to_the_next_conduction_band_eV": 0.0, "hole_mass_mₑ": "over 50", "hole_masses_by_direction_mₑ": {"at 5° from b": "over 50", "at 5° from the normal to the ab plane": "over 50", "at 9° from a": "over 50"}, "hole_density_of_states_mass_mₑ": 16, "effective_density_of_valence_states_at_300_K_per_cm3": 1.6e+21, "valence_top_at": "zone-boundary point k = (0.5, 0, 0.5)", "distance_to_the_next_valence_band_eV": 0.03}, "ground_state": {"method": "r²SCAN+rVV10", "program": "dft", "energy_above_hull_meV_per_atom": 257, "magnetic_order": "none"}, "notes_on_the_results": {"notes": ["Electrons, whose edge lies at a point near k = (−0.29, 0.02, 0.36): 5.33 mₑ at 25° from the normal to the bc plane, 12.1 at 5° from [110] and 200 at 2° from the normal to the ab plane, with a harmonic mean of 10.9. Their density-of-states mass, with all bands and valleys, is 9.22 mₑ. At the edge's own wavevector, the next band lies 0.16 eV higher. Among the states within 0.1 eV of the edge, that vertical distance falls to zero.", "The valence band comes within 0.02 eV of its top at a point near k = (−0.29, 0.02, 0.36) too.", "Holes, whose edge lies at the zone-boundary point k = (0.5, 0, 0.5): 50 mₑ at 5° from b, 190 at 5° from the normal to the ab plane and 800 at 9° from a, with a harmonic mean of 110. Their band comes within 0.02 eV of that edge at a point near k = (−0.29, 0.02, 0.36), where the gap counts as direct. Their density-of-states mass, with all bands and valleys, is 16.2 mₑ. At the edge's own wavevector, the next band lies 0.06 eV lower. Among the states within 0.1 eV of the edge, that vertical distance falls to about 0.03 eV.", "The gap of these bands, 1.21 eV, is well under HSE06's with spin–orbit coupling, 2.28, so their edges may be other states than the real ones, or have other shapes.", "The remaining notes are on the crystal's structure and ground state.", "Its volume ends 6% smaller than in the measured structure from which it began. The calculation leaves out thermal and zero-point expansion."], "on_the_method": {"known_error": "We have no test on bands as narrow as its electrons' and holes', whose masses depend strongly on the functional, and whose real carriers often hop as small polarons."}}, "run_times": {"this_property": ["r²SCAN+rVV10 single point with band energies, 6 runs (80 atoms, 12 k-points): from 13 s (bands at 2 k-points) to 2.2 min (bands at 320 k-points) on 16 vCPUs (AMD EPYC), summing to 7.5 min.", "BoltzTraP2, band interpolation and Boltzmann transport (80 atoms, 10 bands, 424 irreducible k-points): 4 s on 4 vCPUs (AMD EPYC).", "Together these used 2.0 vCPU-hours."]}}